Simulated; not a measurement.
{"property": "adsorption energy", "adsorbate": "InMe3", "adsorbate_name": "trimethylindium", "adsorbate_formula": "C3H9In", "surface": "Ir(111), with a quarter layer of O in fcc hollows (2×2)", "series": ["Adsorption of the compounds MMe3 on Ir(111), with a quarter layer of O in fcc hollows (2×2), changing the central atom M", "Adsorption of InMe3 on metals with adsorbed O, changing the metal, with its usual cover of O"], "definition": "The energy of the slab with one adsorbate, less those of the relaxed clean slab and the free adsorbate, so that a negative one means binding. It has no zero-point, thermal or spin–orbit term.", "method": "Plane-wave PAW DFT, with a dipole correction and Gaussian smearing of 0.2 eV, extrapolated to none. r²SCAN+rVV10 relaxed the slabs at a cutoff of 570 eV with a shifted 2×2 mesh, and their energies are single points with a shifted 3×3 mesh. rev-vdW-DF2 and vdW-DF2 each relaxed the lowest structure and its references again, with no search of its own (so a looser form may be lower in it) and with the slab scaled to its own lattice, at 510 eV (570 for vdW-DF2). The free adsorbate is in a box, at Γ with 0.01 eV of smearing, relaxed from a conformer that the learned potential OrbMol chose. The DFT code's cutoffs are the middle of a smooth edge, and its single points have its search for lower electronic states. The slab's runs have no spin.", "slab": "The slab was cut from the bulk crystal, with 4 atomic layers. The lowest 2 are held at the bulk's places. Its cell has 64 Ir and 4 O, and one adsorbate on one side, which is 0.98 per nm².", "search": "The learned potential PET-MAD with D3 and another learned potential proposed poses from 240 starts and 48 further moves. DFT took a few steps in 16 trials, and went on to relax 8. The search was for the whole molecule, and didn't look for its reactions, whose products may lie much lower. Starts were put in contact, so a barrier may lie between the gas and a structure here.", "known_errors": "This sort of face wasn't checked against measurements. On others r²SCAN+rVV10 mostly bound small adsorbates too strongly, with mean errors of 23% for atoms, radicals and CO on bare metals, 31% for other molecules there and 41% on bare conducting compounds. Against the RPA on its own structures, on Cu, Ru, Mo and TiN, r²SCAN+rVV10 bound molecules more strongly by 0.42 eV on average (44%, in 38 cases), and atoms and radicals by 0.45 eV (12%, in 17). rev-vdW-DF2 did so by 21% and 13%. In 70 random cases, two searches that were at least as thorough as this one differed by over 0.05 eV in five (by up to 1.2 eV, or about 50%), and in a sixth only one of them found a minimum with the molecule whole. So a lower structure is missed in a few per cent or more. In 25 cases, 1.3 to 2 times the area moved the energy by 0.02 eV on average (1%), and 0.19 at most. On ten metallic faces two more held layers moved CO's and O's energies by 0.06 eV on average (2%), and by 0.13 at most. ", "adsorption_energy_eV": {"r²SCAN+rVV10": -1.23, "rev-vdW-DF2": -0.95, "vdW-DF2": -0.71}, "agreement": "The 3 functionals agree on the sign. They span 0.52 eV, or 42% of r²SCAN+rVV10's value.", "lower_product_from_another_start": {"about": "So in r²SCAN+rVV10 the whole adsorbate is at best metastable. The barrier to this wasn't calculated and may be high, and other products may lie lower.", "binding": "It is split into CH3In (bonded to the surface's Ir) and 2 × CH3 (bonded to the surface's Ir). Within the adsorbate 2 In–C bonds opened.", "energy_from_the_same_zero_eV": {"r²SCAN+rVV10": -3.85, "rev-vdW-DF2": -3.44, "vdW-DF2": -2.45}}, "log10_of_the_desorption_rate_per_s": {"about": "Only an estimate, which takes the binding energy for the barrier. Its prefactor of 1e16 per second is assumed, and could be off by two or three powers of ten. Each 0.1 eV of error in the energy is about another, and r²SCAN+rVV10 mostly binds too strongly, so the true rate is probably higher, and may lie outside the range. A reaction may come first.", "150 °C": {"r²SCAN+rVV10": 1, "range_over_the_functionals": [1, 8]}, "300 °C": {"r²SCAN+rVV10": 5, "range_over_the_functionals": [5, 10]}}, "in_r²SCAN+rVV10": {"geometry": {"about": "A bond here is a distance within 0.4 Å of the sum of two covalent radii, or 0.3 Å with H.", "binding": "Its In is bonded to 3 Ir of the surface, in a hollow with an atom of the next layer beneath it.", "bonds_to_the_surface": {"adsorbate In (which had bonds to 3 C) to surface Ir (which had 1 O among its neighbours)": {"ang": [3.16, 3.17, 3.17], "bond_index_ICOBI": [0.15, 0.14, 0.14]}}, "height_of_its_lowest_In_over_the_outermost_O_ang": 1.59, "its_most_changed_bonds_free_and_adsorbed_ang": {"In–C": [[2.169, 2.209], [2.169, 2.202], [2.169, 2.202]]}, "angles_free_and_adsorbed_deg": {"at its bonded In": [[119.3, 120.0, 120.7], [115.2, 116.7, 120.0]]}, "largest_move_in_the_slab_but_for_H_ang": {"O": 0.02}, "shortest_distance_to_its_periodic_images_ang": 5.39}, "parts_of_the_energy_eV": {"straining_the_slab": 0.01, "straining_the_adsorbate": 0.2, "between_its_periodic_images_without_the_slab": 0.0, "joining_the_two_in_those_shapes": -1.44}, "rVV10's_term_within_the_whole_eV": -0.67, "bader_charges_e": {"net_on_the_adsorbate's_atoms": 0.12, "at_its_closest_bonds_before_and_after": {"adsorbate In (which had bonds to 3 C)": [1.23, 1.18], "surface Ir (which had 1 O among its neighbours)": [0.23, 0.17]}}, "dipole_of_the_free_adsorbate_debye": 0.01, "work_function_clean_and_covered_eV": [5.76, 5.47], "d_band_centre_of_the_clean_site_from_the_fermi_level_eV": {"Ir": -2.51}, "structure": {"about": "In Å, from the slab's nearest atom, with z along the outward normal.", "cell_ang": [[10.844, 0.0, 0.0], [-5.422, 9.391, 0.0], [0.0, 0.0, 29.0]], "adsorbate": ["In 0.01 -3.16 1.59", "C 1.87 -2.04 1.97", "H 1.72 -1.00 1.68", "H 2.69 -2.49 1.40", "H 2.13 -2.09 3.03", "C -1.85 -2.02 1.94", "H -1.69 -0.99 1.66", "H -2.12 -2.07 3.00", "H -2.66 -2.47 1.36", "C -0.06 -5.33 1.97", "H 0.70 -5.83 1.36", "H 0.15 -5.54 3.02", "H -1.06 -5.69 1.72"], "nearest_atoms_of_the_slab": ["O 0.00 0.00 0.00", "O -2.73 -4.72 0.00", "O 2.73 -4.73 0.00", "Ir 0.00 -6.29 -1.26", "Ir -2.71 -1.59 -1.26", "Ir 2.72 -1.59 -1.26", "Ir 1.30 -3.90 -1.19", "Ir 0.00 -1.65 -1.19", "Ir -1.30 -3.90 -1.19", "Ir -4.13 -3.90 -1.20", "Ir 4.13 -3.90 -1.20", "Ir 2.71 -6.35 -1.20", "Ir -1.42 0.80 -1.19", "Ir 1.42 0.80 -1.20", "Ir -2.71 -6.35 -1.20", "Ir 1.42 -8.60 -1.19", "Ir -5.42 -1.66 -1.19", "O 0.00 -9.41 0.00"]}}, "as_the_other_functionals_relaxed_it": {"rev-vdW-DF2": {"lattice_longer_by_percent": 0.6, "bond_from_its_In_to_Ir_ang": 3.17}, "vdW-DF2": {"lattice_longer_by_percent": 4.0, "binding": "No atom of it is within bonding distance of the surface, and it has no ordinary hydrogen bond.", "distance_from_its_In_to_Ir_ang": 3.67}}, "orbital_levels_from_the_vacuum_eV": {"about": "An empty level within 1.2 eV of the vacuum is left out.", "r²SCAN+rVV10": {"free_adsorbate": {"highest_filled": -6.04, "lowest_empty": -1.29}}}, "runs_below": "They are those on the slab with its adsorbate, and any that ran out of memory. The references' had like inputs, and are left out with their warnings. The first steps were stopped after six on purpose, which the DFT code can call a failure.", "run_times": ["relaxations with a learned potential, and not DFT (81 atoms): 27 s on one shared H100.", "search for poses with the learned potential PET-MAD-S 1.6.0 and D3 (81 atoms): 777 s on 16 vCPUs (AMD EPYC).", "r²SCAN+rVV10 first steps from several poses in the DFT code, 5 runs (81 atoms): 687 to 1,740 s each on 8 vCPUs (AMD EPYC, Intel Xeon).", "r²SCAN+rVV10 relaxation, 8 runs (81 atoms): 113 to 3,666 s each on 8 vCPUs (AMD EPYC, Intel Xeon).", "r²SCAN+rVV10 single point, 2 runs (81 atoms): 463 to 1,129 s each on 8 vCPUs (AMD EPYC, Intel Xeon).", "rev-vdW-DF2 relaxation, 2 runs (81 atoms): 180 to 735 s each on 8 vCPUs (AMD EPYC, Intel Xeon).", "rev-vdW-DF2 single point, 2 runs (81 atoms): 141 to 166 s each on 8 vCPUs (AMD EPYC).", "vdW-DF2 relaxation, 2 runs (81 atoms): 265 to 2,049 s each on 8 vCPUs (AMD EPYC, Intel Xeon).", "vdW-DF2 single point, 2 runs (81 atoms): 77 to 222 s each on 16 vCPUs (AMD EPYC, Intel Xeon)."]}